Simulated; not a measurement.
{"formula": "RhIrBr6", "space_group": "C2", "property": "orbital make-up of the electronic states", "method": {"name": "r²SCAN+rVV10, with Löwdin's projections of the states", "program": "our DFT code", "known_error": "In our tests on 61 crystals, our DFT code and VASP agreed within 0.05 eV on a centre and 1 point on a share nine times in ten, but another choice of orbitals often changes a share by 10 to 60% of itself, and typically moves a centre by 0.1 eV, or by 0.3 for an early metal's d and 0.7 for a metal's p."}, "notes": ["Our DFT code projects the states on free atoms' orbitals, made orthogonal by Löwdin's method, and our own script averages over energy, so counts and shares are approximate.", "A shell's centre is the mean energy of the middle 80% of its filled states, over all its element's atoms, and its marks are the means around their 10% and 90% points. Its count includes its share of the bonds, so a formally empty shell has one too.", "Energies are from the valence-band top, and states are counted down to −12 eV, or −17 for Br 4p. A shell may have gaps between its marks, so its centre is a mean and needn't be a level. Weight in a distant band can pull a mark far out, and the centre too.", "The shares of the highest filled and the lowest empty state are means over any states that are degenerate with them. Those within 0.3 eV can differ, since a flatter band nearby can outweigh that state.", "The rest of the states lies in shells that aren't named, such as most elements' outer s, or in no orbital, as between the atoms. Most metals' empty p shells aren't projected on, so their neighbours' counts and shares take in part of that weight.", "These states are calculated without spin–orbit coupling, which would split Br 4p and Ir 5d.", "The remaining notes are on the crystal's structure and ground state.", "In our tests on compounds of Rh, Ir, Pd, Pt or Au with oxygen or a halogen, the gap in r²SCAN+rVV10 was typically 30 to 50% narrower than HSE06's, which may itself be too wide."], "values": {"filled_shells": {"Rh 4d": {"electrons_per_atom": 7.8, "centre_eV": -2.46, "lower_mark_eV": -4.9, "upper_mark_eV": -0.6}, "Ir 5d": {"electrons_per_atom": 7.6, "centre_eV": -2.37, "lower_mark_eV": -5.1, "upper_mark_eV": -0.3}, "Br 4p": {"electrons_per_atom": 5.2, "centre_eV": -3.2, "lower_mark_eV": -5.3, "upper_mark_eV": -0.8}}, "shares_within_0.3_eV_of_the_valence_band_top_percent": {"Br 4p": 48, "Ir 5d": 40, "Rh 4d": 11, "the rest": 1}, "shares_within_0.3_eV_of_the_conduction_band_bottom_percent": {"Rh 4d": 46, "Br 4p": 45, "Ir 5d": 4, "the rest": 5}, "shares_of_the_highest_filled_state_percent": {"Br 4p": 52, "Ir 5d": 37, "Rh 4d": 11}, "shares_of_the_lowest_empty_state_percent": {"Rh 4d": 48, "Br 4p": 41, "Ir 5d": 5, "the rest": 5}}, "structure": {"cell": {"a": 6.321, "b": 10.953, "c": 6.327, "beta": 108.29}, "sites": [["Rh", "2a", 0, 0, 0], ["Ir", "2a", 0, 0.3332, 0], ["Br", "4c", 0.2235, 0.1667, 0.2342], ["Br", "4c", 0.2471, 0.492, 0.2321], ["Br", "4c", 0.2473, 0.8412, 0.2321]], "relaxed_in": "r²SCAN+rVV10", "starting_structure": "a calculated one from the Open Quantum Materials Database"}, "ground_state": {"method": "r²SCAN+rVV10", "program": "our DFT code", "energy_above_hull_meV_per_atom": 0, "magnetic_order": "none"}, "run_times": {"this_property": ["Our DFT code, r²SCAN+rVV10 single point with density of states (8 atoms, 100 k-points, 1,089-point k-mesh for the density of states): 80 s on 16 vCPUs (Intel Xeon)."]}}